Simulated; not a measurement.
{"formula": "Ta2Ru3Sn2", "space_group": "R3m", "property": "relaxed structure and formation energy", "method": {"name": "r²SCAN", "program": "dft", "known_error": "On alloys and other crystals with few anions or none in our tests, it missed measured formation enthalpies by 0.05 eV per atom and volumes by 1.5% on average. Its competing phases and elements may have used one too. Put on one zero, their energies agreed within 0.13 meV per atom in nine of ten, but about one magnetic run in fifty ended in another state."}, "notes": ["A learned potential took the relaxation's first steps, and DFT finished it. No distortion of lower symmetry was looked for, except any that an order of spins or orbitals brings, so the crystal may be unstable against one.", "The values with spin–orbit coupling rest on a further run, with no atom moved. All the others leave it out.", "The hull is built from a list of measured and predicted phases of these elements, in the same method. Most of those were relaxed by a learned potential and then loosely by DFT, which in a few left the potential's cell as it was.", "In our tests the cohesive energies of 22 transition metals missed by 0.4 eV per atom on average, and a compound carries its elements' errors in proportion.", "A label such as Ta1 counts that element's sites, in the structure's order.", "The formation energy is relative to bcc Ta, hcp Ru and grey Sn.", "Our list of phases has no other structure of this formula, so none was compared.", "In an intermetallic compound, boride, carbide or silicide of a transition metal, the gap in r²SCAN can be too wide as well as too narrow."], "caution": "Some of these results are doubtful; see the notes after them.", "structure": {"cell": {"a": 4.431, "c": 21.524}, "sites": [["Ta", "3a", 0, 0, 0], ["Ta", "3a", 0, 0, 0.4939], ["Ru", "3a", 0, 0, 0.1239], ["Ru", "3a", 0, 0, 0.6198], ["Ru", "3a", 0, 0, 0.8724], ["Sn", "3a", 0, 0, 0.254], ["Sn", "3a", 0, 0, 0.743]], "relaxed_in": "r²SCAN", "before_relaxation": {"source": "a calculated one from the Open Quantum Materials Database", "space_group": "R3m", "cell": {"a": 4.459, "c": 21.677}, "sites": [["Ta", "3a", 0, 0, 0], ["Ta", "3a", 0, 0, 0.4938], ["Ru", "3a", 0, 0, 0.1238], ["Ru", "3a", 0, 0, 0.6198], ["Ru", "3a", 0, 0, 0.8723], ["Sn", "3a", 0, 0, 0.2542], ["Sn", "3a", 0, 0, 0.7428]]}}, "values": {"formation_energy_eV_per_atom": -0.39, "energy_above_hull_meV_per_atom": 0, "cohesive_energy_eV_per_atom": 6.29, "band_gap_eV": 0.49, "gap_is_direct": false, "least_direct_gap_eV": 1.1, "density_g_per_cm3": 12.28, "volume_Å3_per_atom": 17.43, "magnetic_order": "none", "formation_energy_with_spin_orbit_eV_per_atom": -0.39, "band_gap_with_spin_orbit_eV": 0.46, "least_direct_gap_with_spin_orbit_eV": 1.01, "dimensions_of_bonding": 3, "is_polar": true, "nearest_neighbours_Å": {"Ru–Sn": 2.65, "Ta–Ru": 2.67}, "neighbours": {"Ta1": "5 Ru (1 at 2.67 and 4 at 2.75 Å) and 6 Sn (3 at 3.04 and 3 at 3.08 Å)", "Ta2": "7 Ru (3 at 2.68, 1 at 2.71 and 3 at 2.74 Å) and 6 Sn (3 at 3.14 and 3 at 3.25 Å)", "Ru1": "4 Ta (1 at 2.67 and 3 at 2.68 Å), 4 Sn (3 at 2.76 and 1 at 2.80 Å) and 3 Ru at 3.11 Å", "Ru2": "4 Sn at 2.65 Å, 4 Ta (1 at 2.71 and 3 at 2.75 Å) and 3 Ru at 3.09 Å", "Ru3": "4 Ta (3 at 2.74 and 1 at 2.75 Å), 4 Sn (3 at 2.76 and 1 at 2.79 Å) and 6 Ru (3 at 3.09 and 3 at 3.11 Å)", "Sn1": "7 Ru (3 at 2.65, 3 at 2.76 and 1 at 2.80 Å) and 6 Ta (3 at 3.08 and 3 at 3.25 Å)", "Sn2": "5 Ru (1 at 2.65, 3 at 2.76 and 1 at 2.79 Å) and 6 Ta (3 at 3.04 and 3 at 3.14 Å)"}, "lowest_mixture_of_other_formulas": [{"formula": "TaRu", "space_group": "P2/m", "share_of_atoms": 0.5, "formation_energy_eV_per_atom": -0.429, "structure_is_from": "our own calculations"}, {"formula": "Ru3Sn7", "space_group": "Im-3m", "share_of_atoms": 0.357, "formation_energy_eV_per_atom": -0.166, "structure_is_from": "the Materials Project"}, {"formula": "Ru2TaSn", "space_group": "I4/mmm", "share_of_atoms": 0.143, "formation_energy_eV_per_atom": -0.348, "structure_is_from": "OQMD"}], "energy_above_that_mixture_meV_per_atom": -67}, "notes_on_the_results": {"notes": ["With a gap as narrow as this crystal's, r²SCAN can put the wrong valley lowest, as it does in Ge.", "The relaxed crystal is itself among the listed phases, one from OQMD.", "No moments survive from a start with parallel spins.", "The band gap is indirect, from Γ to the zone-boundary point k = (0, 0.5, 1). The least direct gap lies at Γ. Here k is in the reciprocal axes of the conventional cell."]}, "run_times": {"relaxation_and_ground_state": ["The learned potential PET-MAD, first guess at the structure, which DFT may not use (7 atoms): 13 s on 4 vCPUs (Intel Xeon).", "r²SCAN single point, 4 runs (7 atoms): from 7 s (108 k-points) to 13 s (392 k-points) on 4 vCPUs (AMD EPYC), summing to 43 s.", "r²SCAN relaxation (7 atoms, 196 k-points, 7 steps): 19 s on 4 vCPUs (AMD EPYC).", "r²SCAN single point with band energies, 2 runs (7 atoms, 196 k-points): 9 s (bands at 8 k-points) and 18 s (bands at 99 k-points) on 4 vCPUs (AMD EPYC).", "r²SCAN+SOC single point with band energies (7 atoms, 108 k-points, bands at 10 k-points): 20 s on 4 vCPUs (AMD EPYC).", "Together these used 8.1 vCPU-minutes."]}}